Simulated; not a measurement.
{"property": "core-level binding energies and their shifts (XPS)", "surface": "Si(110), with one H on each top Si atom", "species": "What this step leaves on the surface.", "step": "Ligand exchange on a hydrogen-ended face, on Si(110), with one H on each top Si atom: HfCl₄ binds at Si–H and loses Cl as HCl", "equation": "Si–H* + HfCl₄ → Si–HfCl₃* + HCl", "notation": "A star marks what is bound to the surface.", "molecules": ["HfCl₄, hafnium tetrachloride", "HCl, hydrogen chloride"], "structure_from": "r²SCAN+rVV10 in our DFT code relaxed it, after a search with a learned potential. In that functional the step's energy is +1.62 eV, where a negative one is downhill. That doesn't show that the step occurs, and the product may have lower forms.", "series": ["Core levels after a step on several surfaces: HfCl₄ binds at X–H and loses Cl as HCl, changing the surface", "Core levels after a step on Si(110), with one H on each top Si atom: MCl₄ binds at Si–H and loses Cl as HCl, changing the central atom M", "Core levels after a step on Si(110), with one H on each top Si atom: HfL₄ binds at Si–H and loses L as HL, changing the ligand L"], "slab": "The slab was cut from the bulk crystal, with 5 atomic layers and an H-capped back. The lowest layer and its H are held. Here its cell has 60 Si, 23 H, Hf and 3 Cl in all, on 1.25 nm², which makes 0.80 of the added species per nm².", "definition": "A binding energy is the energy that takes one electron out of that atom's core shell, with the other electrons relaxed and the nuclei held, as in the main line of an X-ray photoelectron spectrum (XPS). It counts from the clean face's vacuum level, with the substrate's own lines held where they are on the clean face, as spectra are aligned in practice. A measured spectrum counts from the sample's Fermi level, and so lies several eV lower, so it's the distances between the lines here, the substrate's included, that compare with one. A shift is this line less the other, so that a positive one is a higher binding energy. Its initial-state part is the change in the depth of the shell's Kohn–Sham level without a hole, and its final-state part is the rest, which is negative where the hole is better screened. Satellites, multiplets and vibrations are left out.", "method": "Plane-wave PAW DFT in VASP 6.6.1, in r²SCAN, HSE06 and PBEsol, all on that one structure, with a cutoff of 450 eV, real-space projectors, Gaussian smearing of 0.05 eV, a shifted 2×2 mesh, and the Coulomb kernel cut off across the vacuum. The PAW files are Si_GW, H, Hf_sv_GW and Cl_GW. Each energy is the difference of two self-consistent total energies, with and without the hole (ΔSCF). The hole is spherical and has no spin, and the rest of the core is frozen. The runs have no spin. The electron leaves the slab. Our own classical correction turns the thin slab, with a hole in every cell, into a thick solid with one hole. It treats the hole as a charge in a layered dielectric (after Komsa and Pasquarello, Phys. Rev. Lett. 110, 095505, 2013), whose permittivity is the slab's own answer to a field in r²SCAN. With a hole the bands' fillings are held, with few or no empty bands, so VASP's warnings of too few bands and of their order are expected. The energy is minimised until a step gains under 3 meV, or for at most 16 steps (twice, if those still gain over 30), in PBEsol from the ground state's orbitals, and then in each other functional from the last one's. That aims at the state which grows out of the ground state, though where the hole pulls an empty level down, electrons can drift into it. HSE06 took one point of that mesh, plus r²SCAN's change from there to the whole mesh. Charges are Bader's, from critic2, and count the hole's own. They're only a rough guide to a shift, since a hole makes its atom's basin swell, and the border between two atoms of one element moves easily. So a species' gain of Bader electrons overstates what the hole draws from the slab, most of all where its atom is bonded to the surface. A bond here is a distance within about 0.4 Å of the sum of two covalent radii.", "scale": "The calculation gives only differences, so each functional is made to match one measured line of each element, which no shift depends on: Hf 4f7/2 at 14.2 eV from the Fermi level in hafnium (as given by the X-Ray Data Booklet), with HSE06 made to match r²SCAN on HfCl4 gas instead; Cl 2p3/2 at 207.39 eV in HCl gas (as given by Beach, 1985); Si 2p3/2 at 107.1 eV in SiH4 gas (our estimate from the 107.3 eV that Ozaki et al., 2016 give for Si 2p, which we take for the doublet's centre). ", "known_errors": "Our lab check was on bare and ended faces of Si, Ge, diamond and SiC, small organic molecules on Si and Ge, and bare III–V faces. r²SCAN missed 31 measured shifts between two lines of one element in one sample by 0.12 eV on average, or 25% of their mean size (HSE06 by 0.12 eV and PBEsol by 0.14 eV), and by 0.6 at most, and had the right sign in 24 of the 25 of 0.2 eV or more. It missed 6 distances between lines of unlike elements by 0.17 eV on average, or 0.06% (HSE06 by 0.16 eV and PBEsol by 0.24 eV), and by 0.3 at most. In a change of those from one species or surface to another it missed by 0.23 eV, or 25% of the changes' mean size. That met our own marks. It had no case like this one, with such a species on this sort of substrate, so these values' errors may be larger. A transition metal's own line in a compound is less sure: r²SCAN missed 6 measured shifts of Ti, Cr, Fe and Co between gases by 0.45 eV on average, or 18% (HSE06 by 0.30 eV). The scale of Hf is set in a metallic crystal, and carries over to other materials less well. On such scales r²SCAN's binding energies of gases were off from measurements by -0.1 to +0.1 eV for Sn, -1.2 to -0.3 eV for Ti, -1.1 to -0.3 eV for Cr, +0.3 to +0.4 eV for Fe and +0.2 to +0.9 eV for Co (at most 0.3%), and no other element was tested. A distance between such a line and another element's has that error too, and shifts between like compounds should be surer. On the molecules by which we chose the PAW files, r²SCAN's shifts differed on average from those of all-electron PySCF, whose whole core relaxes, by 0.04 eV for Hf (2%; 3 molecules; 0.25 eV in the final-state part alone), 0.09 eV for Cl (3%; 7 molecules; 0.03 eV in the final-state part alone) and 0.18 eV for Si (7%; 6 molecules; 0.11 eV in the final-state part alone). In tests on a few insulators and semiconductors, a line moved by 0.03 eV on average and 0.16 at most with the holes twice as far apart, at the same coverage (21 holes, in PBEsol); by 0.03 eV on average and 0.10 at most with a thicker slab (9 holes, in PBEsol); by 0.01 eV on average and 0.08 at most with a finer k-mesh (15 holes, in PBEsol); by 0.03 eV on average and 0.13 at most with a cutoff of 600 eV and exact projectors (9 holes, in r²SCAN). No shift of a surface species from a free molecule was checked against measurements, and such a one also has the error of the face's vacuum level. The lines are for this coverage, and include the field of the species in the other cells. In three PBEsol tests outside metals, a quarter of the coverage moved a line by 0.14 to 0.37 eV, or 14 to 27% of the species' change to the vacuum level. A line also depends on its structure: bonds 0.02 Å shorter moved one molecule's Hf 4f by 0.22 eV.", "substrate": {"about": "Its own lines are of a hole on one atom near the clean slab's middle, which is only 4 Å under its outermost atoms, moved by their initial-state shifts to the mean of that element's atoms there.", "binding_energy_eV": {"Si 2p3/2": {"r²SCAN": 103.88, "HSE06": 103.96, "PBEsol": 104.03}}, "electronic_permittivity_in_the_slab's_middle_in_r²SCAN": 10.8, "change_of_the_vacuum_level_from_the_clean_face's_in_r²SCAN_eV": 0.18}, "lines": [{"line": "Hf 4f7/2", "atom": "Hf1", "which_is": "Hf in Cl3Hf, bonded to 3 Cl, and to Si of the surface", "atoms_like_it_with_itself": 1, "bond_lengths_ang": {"Cl": [2.3, 2.3, 2.31], "surface Si": [2.67]}, "height_over_the_clean_face's_outermost_heavy_atom_ang": 2.7, "doubt": "Its energy was slow to settle, probably as electrons drifted into a level that the hole pulls down. So every functional's value may include some or all of that transfer, and a measured line may be split, or lie higher. ", "binding_energy_eV": {"r²SCAN": 21.7, "HSE06": 21.73, "PBEsol": 21.38}, "shifts": [{"from": "free HfCl4's Hf bonded to 4 Cl", "eV": {"r²SCAN": -2.57, "HSE06": -2.53, "PBEsol": -2.51}, "initial-state_part_in_r²SCAN_eV": -0.42, "final-state_part_in_r²SCAN_eV": -2.15}], "in_r²SCAN": {"bader_charge_without_and_with_the_hole_e": [2.11, 1.85], "species'_gain_of_bader_electrons_with_the_hole": 0.74, "correction_for_the_hole's_images_already_included_eV": 2.64}}, {"line": "Cl 2p3/2", "atom": "Cl2", "which_is": "Cl in Cl3Hf, bonded to Hf", "atoms_like_it_with_itself": 3, "bond_lengths_ang": {"Hf": [2.3]}, "height_over_the_clean_face's_outermost_heavy_atom_ang": 3.5, "binding_energy_eV": {"r²SCAN": 204.39, "HSE06": 204.42, "PBEsol": 204.39}, "shifts": [{"from": "free HfCl4's Cl bonded to Hf", "eV": {"r²SCAN": -1.74, "HSE06": -1.73, "PBEsol": -1.75}, "initial-state_part_in_r²SCAN_eV": -0.2, "final-state_part_in_r²SCAN_eV": -1.54}], "in_r²SCAN": {"bader_charge_without_and_with_the_hole_e": [-0.58, 0.1], "species'_gain_of_bader_electrons_with_the_hole": 0.32, "range_of_the_like_atoms'_initial-state_shifts_from_this_one_eV": [-0.11, 0.0], "correction_for_the_hole's_images_already_included_eV": 2.86}}, {"line": "Si 2p3/2", "atom": "Si3", "which_is": "surface Si bonded to 3 Si, and to Hf of the species", "atoms_like_it_with_itself": 1, "bond_lengths_ang": {"Si": [2.36, 2.36, 2.37], "species Hf": [2.67]}, "height_over_the_clean_face's_outermost_heavy_atom_ang": 0.1, "binding_energy_eV": {"r²SCAN": 103.68, "HSE06": 103.77, "PBEsol": 103.86}, "shifts": [{"from": "the substrate's own line", "eV": {"r²SCAN": -0.2, "HSE06": -0.18, "PBEsol": -0.17}, "initial-state_part_in_r²SCAN_eV": -0.3, "final-state_part_in_r²SCAN_eV": 0.1}], "in_r²SCAN": {"bader_charge_without_and_with_the_hole_e": [-0.31, -1.5], "correction_for_the_hole's_images_already_included_eV": 2.4}}], "agreement_of_the_functionals": {"shifts_whose_sign_they_agree_on": 3, "shifts_whose_sign_they_disagree_on": 0, "their_mean_span": "0.04 eV, or 3% of the shifts' mean size"}, "clean_face's_top_atoms'_binding_energies_in_r²SCAN_eV": ["Si bonded to H and 3 Si, 0.0 Å deep: 104.13", "Si bonded to 4 Si, 1.9 Å deep: 103.92"], "structure": {"about": "In Å, with z along the outward normal. The atoms with lines are numbered, and the rest of the species and the slab's nearest atoms follow.", "cell_ang": [[11.531, 0.0, 0.0], [0.0, 10.872, 0.0], [0.0, 0.0, 23.0]], "atoms": ["Hf1 0.00 0.00 0.00", "Cl2 1.90 -1.08 0.72", "Si3 0.00 0.27 -2.65", "Cl 0.00 2.16 0.81", "Cl -1.89 -1.09 0.73", "Si -1.92 1.64 -2.76", "Si 1.93 1.64 -2.76", "Si 0.00 -1.08 -4.60", "H -1.91 -2.95 -1.53", "H 1.92 -2.95 -1.53", "H -3.86 -0.58 -1.55", "H 3.86 -0.58 -1.55", "H -1.98 2.53 -1.56", "H 1.98 2.53 -1.56", "H 0.00 4.83 -1.54"]}, "run_times": ["the ground state of a slab in VASP, in PBEsol and then r²SCAN, with its answer to a field (87 atoms): 516 s on 16 vCPUs (AMD EPYC).", "the ground state of a slab in VASP, in PBEsol and then r²SCAN and then HSE06 (87 atoms): 804 s on 16 vCPUs (AMD EPYC).", "a core hole of a slab in VASP, in PBEsol and then r²SCAN, 3 runs (87 atoms): 197 to 279 s each on 16 vCPUs (AMD EPYC, Intel Xeon).", "a core hole of a slab in VASP, in PBEsol and then r²SCAN and then HSE06, 3 runs (87 atoms): 456 to 568 s each on 16 vCPUs (AMD EPYC)."]}